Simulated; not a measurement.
{"formula": "PdInSn3", "space_group": "C2/m", "property": "Bader charges", "method": {"name": "r²SCAN, with Bader's analysis of the density", "program": "our DFT code", "known_error": "In our tests on over 100 crystals, our DFT code's and VASP's mean charges of an element differed by 0.01 e in the median, and by about 0.3 e at most, in perchlorates, where our DFT code's match a calculation with all the electrons."}, "notes": ["Sites are numbered by element in the order of the structure's list, and are given only where an element's atoms differ by 0.05 e or more.", "A Bader charge is not an oxidation state: in a salt it's usually smaller, and in an alloy it also counts how the atoms share the space.", "Our own script averages the atoms' charges, and gives any maximum of the density on a bond between two like atoms of a non-metal or metalloid to those atoms.", "Electrons between the atoms, as in an electride, count as an atom's unless the density has a maximum there.", "The values leave out spin–orbit coupling.", "The remaining notes are on the crystal's structure and ground state.", "r²SCAN puts grey tin, the reference for Sn, about 0.1 eV per atom too far below white tin, the metal (against the real difference in Mehl et al., arXiv:2010.07168). So a metal's formation energy can be about 0.1 eV too high for each Sn atom, as our fit to measured intermetallics also finds, with a wide scatter. That changes its energy above the hull only where elemental Sn is a competing phase."], "values": {"mean_charges_e": {"Pd": -0.88, "In": 0.33, "Sn": 0.18}, "charges_of_unlike_sites_e": {"Sn1": 0.23, "Sn2": 0.16}, "mean_basin_volumes_Å3": {"Pd": 20.9, "In": 23.3, "Sn": 26.3}}, "structure": {"cell": {"a": 10.745, "b": 8.63, "c": 6.594, "beta": 126.35}, "sites": [["Pd", "4i", 0.2422, 0, 0.371], ["In", "4i", 0.451, 0, 0.2331], ["Sn", "4i", 0.0657, 0, 0.833], ["Sn", "8j", 0.2252, 0.3044, 0.2498]], "relaxed_in": "r²SCAN", "starting_structure": "a calculated one from the Alexandria database"}, "ground_state": {"method": "r²SCAN", "program": "our DFT code", "energy_above_hull_meV_per_atom": 143, "magnetic_order": "none"}, "run_times": {"this_property": ["Our DFT code, r²SCAN single point with Bader charges (10 atoms, 360 k-points): 16 s on 16 vCPUs (AMD EPYC)."]}}